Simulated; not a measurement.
{"formula": "ZnIn2SnO6", "space_group": "R3", "property": "dielectric response", "method": {"name": "r²SCAN perturbation theory, at 0 K", "program": "dft", "known_error": "In our tests against measurements, in r²SCAN, electronic permittivities of main-group and closed-shell compounds were typically 4% too high (65 crystals), and static ones under 20 were 4% off (85, mostly measured at room temperature)."}, "notes": ["The indices and the reflectance, at normal incidence, hold well below the gap and above the vibrations, and the polarisability is by Clausius and Mossotti's relation. A single permittivity is a mean over directions, and the single index and the reflectance follow from the mean electronic permittivity. The principal indices are listed lowest first, and the birefringence is their spread.", "Tensors have x along a and y in the plane of a and b, and a Born tensor is that of the atom at its site's listed position, with a row for each direction of the field. An element's sites are numbered in the structure's order.", "The listed frequencies are harmonic, at Γ and transverse, with each degenerate set given once. Stability away from Γ wasn't calculated.", "The static permittivity is for a cell that keeps its shape, so it leaves out any part from a piezoelectric strain.", "The values leave out spin–orbit coupling.", "The remaining notes are on the crystal's structure and ground state.", "The gap of an oxide of Zn, Cd, In or tetravalent Sn in r²SCAN is often half the real one."], "caution": "Some of these results are doubtful; see the notes after them.", "structure": {"cell": {"a": 5.398, "c": 14.326}, "sites": [["Zn", "3a", 0, 0, 0], ["In", "3a", 0, 0, 0.2199], ["In", "3a", 0, 0, 0.7235], ["Sn", "3a", 0, 0, 0.5121], ["O", "9b", 0.012, 0.7118, 0.6112], ["O", "9b", 0.0198, 0.3137, 0.1135]], "relaxed_in": "r²SCAN", "starting_structure": "a calculated one from the Alexandria database"}, "values": {"static_permittivity": 13.3, "electronic_permittivity": 4.37, "ionic_permittivity": 8.97, "refractive_index": 2.09, "principal_refractive_indices": [2.055, 2.107, 2.107], "birefringence": 0.051, "reflectance_below_the_gap": 0.124, "electronic_polarisability_Å3_per_formula_unit": 15.2, "static_permittivity_tensor": [[11.5, 0, 0], [0, 11.5, 0], [0, 0, 17.1]], "electronic_permittivity_tensor": [[4.44, 0, 0], [0, 4.44, 0], [0, 0, 4.22]], "born_charges_e": [{"site": "Zn", "mean": 2.47, "tensor": [[2.48, 0.04, 0], [-0.04, 2.48, 0], [0, 0, 2.43]]}, {"site": "In1", "mean": 3.31, "tensor": [[3.47, -0.12, 0], [0.12, 3.47, 0], [0, 0, 3.0]]}, {"site": "In2", "mean": 3.4, "tensor": [[3.34, 0, 0], [0, 3.34, 0], [0, 0, 3.53]]}, {"site": "Sn", "mean": 3.97, "tensor": [[4.04, 0.13, 0], [-0.13, 4.04, 0], [0, 0, 3.84]]}, {"site": "O1", "mean": -2.18, "tensor": [[-2.05, 0.13, -0.32], [0.17, -2.34, -0.09], [-0.39, -0.18, -2.16]]}, {"site": "O2", "mean": -2.2, "tensor": [[-2.17, -0.05, -0.41], [-0.05, -2.33, -0.2], [-0.52, -0.29, -2.11]]}], "infrared_active_frequencies_cm-1": [113, 157, 168, 181, 212, 221, 272, 301, 315, 391, 394, 441, 475, 500, 515, 573, 606, 635], "permittivity_that_each_adds": [0.92, 0.11, 0.17, 0.09, 1.75, 0.39, 0.22, 1.03, 1.62, 0.28, 0.02, 1.75, 0.34, 0.1, 0.11, 0.0, 0.06, 0.02], "other_optical_frequencies_cm-1": [], "highest_polar_longitudinal_frequency_cm-1": 651}, "ground_state": {"method": "r²SCAN", "program": "dft", "energy_above_hull_meV_per_atom": 40, "magnetic_order": "none"}, "notes_on_the_results": {"notes": ["The k-mesh may be coarse for the vibrations. It wasn't refined further, since a small error in their forces would change the static permittivity by under 4%.", "Of the 8.97 that the ions add to the mean permittivity, 1.75 comes from the vibration at 441 cm⁻¹ (kinetic energy 89% O), 1.75 from that at 212 cm⁻¹ (55% In and 32% O) and 1.62 from that at 315 cm⁻¹ (90% O). The lowest vibration that adds 0.1 or more is at 113 cm⁻¹ (50% Zn, 33% In and 12% Sn), and adds 0.92. The polar vibrations' mean frequency, weighted by what each adds and taken over inverse squares, is 226 cm⁻¹.", "The lowest optical vibration's kinetic energy is 50% Zn, 33% In and 12% Sn, and the highest one's 99% O."]}, "run_times": {"this_property": ["r²SCAN DFPT Γ-point phonons, permittivity and Born charges with their ground state (10 atoms, 5×5×5 k-mesh, further k-points of its own for the field's response): 35 s on 16 vCPUs (AMD EPYC)."]}}